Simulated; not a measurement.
{"property": "XPS core-level shifts at a defect", "host": "bulk 2H-MoS₂", "formula": "MoS2", "space_group": "P6_3/mmc", "defect": "F on a site of S next to N on a site of S", "symbol": "F_S–N_S(0)", "charge": 0, "series": ["Core-level shifts of N in bulk 2H-MoS₂", "Core-level shifts of F in bulk 2H-MoS₂", "Core-level shifts of the host's atoms around a guest on a site of S next to N on a site of S in bulk 2H-MoS₂"], "method": "Every value is calculated by DFT, and not measured, in the plane-wave PAW program VASP 6.6.1. The cell has 120 sites, on the measured lattice (Physical Review B 65, 0921051, 2002), with one mean-value k-point, a cutoff of 410 eV and the PAW files F, Mo_sv, N and S_GW. The start is the lowest state of this charge in an earlier search of many sites, shapes and spins, in r²SCAN and HSE06. Its relaxation is in the meta-GGA r²SCAN, as a closed shell. That state's bonds, charges and core levels are used to choose at most three atoms, within 5.5 Å of the defect. On that structure, r²SCAN, the screened hybrid HSE06 and the GGA PBEsol give each one's binding energy as the difference of two total energies (ΔSCF), without and with a whole core hole. Its electron leaves the cell, the valence electrons relax, and the atoms and the other core electrons are held. The hole has no spin, and there is no spin–orbit coupling. Such an energy holds a constant of the PAW file, so only its shift is given, from a reference in the same supercell. Our own code aligns each cell with the perfect one by its far atoms' core levels, and takes out the potential of a charged defect's images, as Kumagai and Oba's point charges (Phys. Rev. B 89, 195205) in the crystal's calculated static permittivity. Bader charges are from critic2, with the smooth valence density summed in the whole density's basins, so they can differ from all-electron ones. The warm-ups start from neutral atoms' density, which in a charged cell draws a harmless warning from VASP's mixer (BRMIX).", "definitions": "A positive shift is to a higher binding energy. It's that between two peaks of one sample, with one Fermi level, in the limit of few defects. A defect that moves the Fermi level also moves all the peaks together, which isn't counted. A charged defect's own potential is counted, with no screening by free carriers or by a nearby defect of the other sign. The initial-state part is from the Kohn–Sham core level in the ground state, and the screening part is the rest, which is negative where the electrons screen the hole better than at the reference. The final state is the one that an SCF with a closed shell reached, and there are no satellites, widths or intensities. Few atoms lie beside a dilute defect, so a shift doesn't show that its peak could be seen. A small v is a vacancy.", "lab_check": "This method missed its lab check, whose mark was a mean miss of 25%. On 36 shifts of a host's atom with one or two known bonds changed, r²SCAN's mean miss was 0.63 eV, or 56% of the measured shifts' mean size (59% in HSE06 and 52% in PBEsol). Of the 34 that were measured at 0.3 eV or more, it gave 33 the right sign and 1 almost no shift, but it gave the smaller shift of Si–H in silicon the wrong sign. All are lines of O, C, Si, Ge or As, so no metal's line was checked, and none was measured at a lone defect in a bulk crystal. They are of the same bond at a surface, at an interface or in a film, where its strain, screening and charge differ. Our shift was too large in 13 of the 14 where our defect was charged (mostly O–H), and too small in 15 of the 22 where it was neutral. On 6 shifts between two forms of a guest, mostly in heavily doped or implanted samples, r²SCAN's mean miss was 2.55 eV (89%), with every sign right. Most of that miss is from two shifts in SiO₂ between forms of opposite charge, which it made about 2.5 times too large.", "known_error": "In our tests in r²SCAN, a cell about twice as large moved 35 shifts at 16 charged defects by a mean 0.02 eV (1.5% of their mean size) and at most 0.08, and 12 shifts at 6 neutral ones by a mean 0.04 eV (6%) and at most 0.15, at a deep defect in silicon. A cutoff of 600 eV with harder PAW files for the light elements moved 20 shifts by a mean 0.01 eV (0.7%). Like atoms' core levels in the perfect cells differ by up to 0.04 eV, and mostly by under 0.01, so a shift of under 0.1 eV means little. Searching 61 defects again, with three times the random moves, found a lower state at 7 of their 183 stable charges (4%).", "notes": ["In our test on one pair of gas molecules, the frozen core of this PAW file for Mo made the Mo 3d shift 7% larger than all-electron ΔSCF's in PySCF."], "lines": [{"line": "N 1s", "atom": "N1", "which": "the defect's own N", "neighbours_in_r²SCAN": "3 Mo at 1.97 to 1.98 Å and 1 F at 2.41 Å", "Bader_charge_in_r²SCAN_e": -1.15, "against": "the line of N_S(-1) in the same crystal", "shift_eV": {"r²SCAN": 0.74, "HSE06": 0.76, "PBEsol": 0.72}, "agreement_between_methods": "The three methods agree on the sign. They span 0.04 eV, or 5% of their mean size.", "parts_in_r²SCAN_eV": {"initial_state": 0.67, "screening": 0.07}, "alignment_and_images_included_in_r²SCAN_eV": 0.2, "reference_sites_in_r²SCAN": [{"neighbours": "3 Mo at 2.02 Å", "Bader_charge_e": -1.12}]}, {"line": "F 1s", "atom": "F2", "which": "the defect's own F", "neighbours_in_r²SCAN": "3 Mo at 2.27 Å and 1 N at 2.41 Å", "Bader_charge_in_r²SCAN_e": -0.71, "against": "the line of F_S(-1) in the same crystal", "shift_eV": {"r²SCAN": 1.24, "HSE06": 1.27, "PBEsol": 1.17}, "agreement_between_methods": "The three methods agree on the sign. They span 0.10 eV, or 8% of their mean size.", "parts_in_r²SCAN_eV": {"initial_state": 1.23, "screening": 0.01}, "alignment_and_images_included_in_r²SCAN_eV": 0.19, "reference_sites_in_r²SCAN": [{"neighbours": "2 Mo at 2.16 Å and 2 S at 2.80 Å", "Bader_charge_e": -0.73}]}, {"line": "Mo 3d", "atom": "Mo5", "which": "the Mo whose bonds the defect changes most, or one of several such, which is on or near a site of its own, 2.0 Å from the nearest part of the defect", "neighbours_in_r²SCAN": "1 N at 1.98 Å, 1 F at 2.27 Å and 4 S at 2.39 to 2.40 Å", "Bader_charge_in_r²SCAN_e": 1.47, "against": "the line of Mo in the perfect crystal", "shift_eV": {"r²SCAN": 0.34, "HSE06": 0.38, "PBEsol": 0.31}, "agreement_between_methods": "The three methods agree on the sign. They span 0.07 eV, or 20% of their mean size.", "parts_in_r²SCAN_eV": {"initial_state": 0.35, "screening": -0.01}, "alignment_and_images_included_in_r²SCAN_eV": -0.12, "reference_sites_in_r²SCAN": [{"neighbours": "6 S at 2.40 Å", "Bader_charge_e": 1.26}]}], "structure_in_r²SCAN": {"shape": "One N lies 0.62 Å from a 3-fold site of S, with 3 Mo at 1.97 to 1.98 Å and 1 F at 2.41 Å. One F lies on a 3-fold site of S, with 3 Mo at 2.27 Å and 1 N at 2.41 Å. Those two atoms are 2.41 Å apart.", "largest_force_eV_per_Å": 0.02, "triplet_above_the_closed_shell_at_this_structure_and_k_point_eV": 1.13, "nearest_and_most_shifted_atoms": {"columns": "atom, x, y and z (Å from the defect's middle), Bader charge (e), and initial-state shift (eV; F 1s, Mo 3d, N 1s and S 2p) from its own site in the perfect crystal, or for one of the defect's own atoms from its reference", "rows": ["N1 0.000 0.000 1.206 -1.15 +0.67", "F2 0.000 0.000 -1.206 -0.71 +1.23", "Mo3 0.001 1.734 0.261 +1.47 +0.35", "Mo4 1.503 -0.866 0.259 +1.46 +0.35", "Mo5 -1.503 -0.865 0.259 +1.47 +0.35", "S6 -1.572 -2.698 -1.281 -0.64 +0.02", "S7 1.573 -2.701 -1.280 -0.64 +0.02", "S8 -1.554 2.713 -1.277 -0.64 +0.01", "S9 1.555 2.714 -1.277 -0.64 +0.01", "S10 -3.130 -0.009 -1.279 -0.64 +0.02", "S11 3.130 -0.010 -1.279 -0.64 +0.02", "S12 -1.582 -2.669 1.821 -0.62 +0.07", "S13 1.581 -2.670 1.822 -0.62 +0.07", "S14 -1.523 2.706 1.823 -0.62 +0.06", "S15 1.523 2.707 1.823 -0.62 +0.06", "S16 3.109 -0.035 1.821 -0.62 +0.07", "S17 -3.109 -0.035 1.821 -0.62 +0.07"]}, "references": {"F_S(-1)": "One F lies 0.46 Å from a 3-fold site of S, with 2 Mo at 2.16 Å and 2 S at 2.80 Å.", "N_S(-1)": "One N lies 0.54 Å from a 3-fold site of S, with 3 Mo at 2.02 Å."}, "primitive_cell_Å": ["3.1690 0.0000 0.0000", "-1.5845 2.7444 0.0000", "0.0000 0.0000 12.3240"], "supercell_matrix": [[4, 0, 0], [0, -1, -1], [3, 5, 0]], "nearest_image_Å": 12.7}, "run_times": ["r²SCAN relaxation in VASP, with core levels and a triplet's single point, 3 runs (120 atoms): 518 to 857 s each on 16 vCPUs (AMD EPYC, Intel Xeon).", "r²SCAN relaxation of the perfect cell in VASP, with core levels (120 atoms): 295 s on 16 vCPUs (AMD EPYC).", "r²SCAN single point in VASP, and its Bader charges in critic2, 4 runs (120 atoms): 275 to 639 s each on 16 vCPUs (AMD EPYC, Intel Xeon).", "r²SCAN single points without a core hole and with each, in VASP, from a semilocal warm-up, 5 runs (120 atoms): 392 to 1,302 s each on 16 vCPUs (AMD EPYC, Intel Xeon).", "HSE06 single point without a core hole, in VASP, from a semilocal warm-up, 4 runs (120 atoms): 966 to 1,310 s each on 16 vCPUs (AMD EPYC, Intel Xeon).", "HSE06 single point with a core hole, in VASP, from a semilocal warm-up, 7 runs (120 atoms): 969 to 2,157 s each on 16 vCPUs (AMD EPYC, Intel Xeon).", "PBEsol single points without a core hole and with each, in VASP, from a semilocal warm-up, 5 runs (120 atoms): 191 to 1,880 s each on 16 vCPUs (AMD EPYC).", "PBEsol single point without a core hole, in VASP, from a semilocal warm-up (120 atoms): 118 s on 16 vCPUs (AMD EPYC)."]}